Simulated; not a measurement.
{"formula": "C16H12FNO3", "space_group": "P-1", "property": "spin–orbit splittings at the band edges", "method": {"name": "r²SCAN with spin–orbit coupling", "program": "dft", "known_error": "In our tests on 11 semiconductors with no atom heavier than tellurium, r²SCAN's split-off energies were typically 5% under the measured ones (in Carrier and Wei, arXiv:cond-mat/0403409), while its gaps are usually too narrow, and its spin splittings have had only one test against measurement (Sakano et al., arXiv:1205.3005)."}, "notes": ["The bands, and so the gap, were made self-consistent with spin–orbit coupling, with no atom moved.", "The crystal has an inversion, which with time reversal keeps every level twofold, so no band's spins are split.", "Coordinates of k are in the reciprocal axes of the conventional cell.", "The remaining notes are on the crystal's structure and ground state.", "In a crystal of molecules, the gap in r²SCAN+rVV10 was typically 35 to 45% narrower than by G₀W₀ in our tests."], "values": {"r²SCAN_gap_without_the_coupling_eV": 2.65, "r²SCAN_gap_with_the_coupling_eV": 2.65, "valence_top_at": "zone-boundary point k = (0, 0.5, 0)", "conduction_bottom_at": "zone-boundary point k = (0, 0, 0.5)", "valence_spin_splitting_meV": 0, "valence_spin_splitting_coefficient_α_eV_Å": 0, "conduction_spin_splitting_meV": 0, "conduction_spin_splitting_coefficient_α_eV_Å": 0}, "structure": {"cell": {"a": 6.825, "b": 7.613, "c": 12.561, "alpha": 98, "beta": 103.38, "gamma": 95.52}, "sites": [["C", "2i", 0.0111, 0.112, 0.3225], ["C", "2i", 0.0422, 0.8021, 0.0442], ["C", "2i", 0.069, 0.9609, 0.3665], ["C", "2i", 0.0837, 0.7119, 0.9502], ["C", "2i", 0.0753, 0.3924, 0.1292], ["C", "2i", 0.0846, 0.1608, 0.6215], ["C", "2i", 0.1507, 0.2077, 0.9372], ["C", "2i", 0.1916, 0.8604, 0.707], ["C", "2i", 0.2468, 0.3992, 0.5732], ["C", "2i", 0.2738, 0.4028, 0.1153], ["C", "2i", 0.2889, 0.1349, 0.6492], ["C", "2i", 0.3082, 0.3103, 0.0183], ["C", "2i", 0.344, 0.9842, 0.6917], ["C", "2i", 0.4114, 0.2815, 0.6138], ["C", "2i", 0.4038, 0.6145, 0.3007], ["C", "2i", 0.4481, 0.5069, 0.2008], ["H", "2i", 0.0683, 0.6393, 0.4604], ["H", "2i", 0.0414, 0.4652, 0.2018], ["H", "2i", 0.1284, 0.2101, 0.3121], ["H", "2i", 0.1747, 0.1372, 0.8613], ["H", "2i", 0.2278, 0.9448, 0.3948], ["H", "2i", 0.2366, 0.7218, 0.9391], ["H", "2i", 0.2319, 0.7412, 0.7401], ["H", "2i", 0.2967, 0.7075, 0.2742], ["H", "2i", 0.3264, 0.5227, 0.3426], ["H", "2i", 0.4606, 0.3226, 0.0064], ["H", "2i", 0.4586, 0.6955, 0.5079], ["H", "2i", 0.5016, 0.9604, 0.7116], ["O", "2i", 0.2763, 0.5366, 0.5339], ["O", "2i", 0.3766, 0.4961, 0.8071], ["O", "2i", 0.4729, 0.2065, 0.5183], ["N", "2i", 0.0654, 0.3196, 0.5777], ["F", "2i", 0.1979, 0.9017, 0.1218]], "relaxed_in": "r²SCAN+rVV10", "starting_structure": "a measured one from the Crystallography Open Database"}, "ground_state": {"method": "r²SCAN+rVV10", "program": "dft", "energy_above_hull_meV_per_atom": 240, "magnetic_order": "none"}, "notes_on_the_results": {"notes": ["Without the coupling, neither edge is a threefold level that lies clear of the other bands, so no split-off energy is given."]}, "run_times": {"this_property": ["r²SCAN single point, 2 runs (66 atoms): 5 s (18 k-points) and 36 s (72 k-points) on 16 vCPUs.", "r²SCAN single point with band energies, 3 runs (66 atoms, 18 k-points): from 14 s (bands at 59 k-points) to 24 s (bands at 95 k-points) on 16 vCPUs, summing to 56 s.", "r²SCAN+SOC single point with band energies (66 atoms, 18 k-points, with a search for the band edges over many further k-points): 20 s on 16 vCPUs (AMD EPYC).", "Together these used 31 vCPU-minutes."]}}